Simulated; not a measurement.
{"material": "amorphous Hf₉₁Te₉ oxide", "nominal_atomic_percent": {"Hf": 30.33, "O": 66.67, "Te": 3.0}, "how_its_cells_were_made": "The learned potential PET-MAD-S 1.6 cooled 6 melts of about 99 atoms (starting temperature 4200 to 4500 K) at 93 to 99 K/ps, with its pressure corrected to DFT's, to 45% of their starting temperature, and then to 300 K in a few ps. VASP, in r²SCAN+rVV10 without spin, then relaxed each glass's atoms and volume at 0 K. Springs kept the hot anions from pairing. So fast a quench leaves more disorder than a real glass has, and the composition may really crystallise or unmix.", "cell": "Number 5 of 6. One cell's values scatter about the glass's.", "atoms_in_the_cell": {"Hf": 30, "O": 66, "Te": 3}, "structure": {"method": "A learned potential's quench, last relaxed in r²SCAN+rVV10 by our DFT code.", "cubic_cell_side_angstrom": 10.832, "positions_angstrom": {"Hf": [[10.18, 3.92, 6.55], [2.7, 8.27, 3.28], [10.79, 5.16, 9.5], [6.83, 5.18, 8.08], [9.86, 0.28, 6.56], [3.42, 7.14, 7.13], [2.24, 5.7, 1.18], [4.15, 3.04, 6.15], [7.36, 2.72, 6.04], [7.48, 8.66, 9.37], [7.67, 2.22, 1.18], [7.07, 8.41, 6.03], [9.56, 1.66, 3.79], [4.66, 1.11, 0.88], [4.79, 10.58, 7.3], [4.73, 6.69, 10.22], [10.05, 7.84, 7.6], [1.76, 9.85, 7.9], [10.5, 8.24, 0.6], [0.3, 3.16, 1.35], [5.36, 4.61, 1.93], [6.47, 0.29, 4.04], [7.38, 1.61, 8.99], [1.86, 1.06, 4.91], [10.29, 0.32, 9.87], [2.03, 5.08, 4.31], [4.91, 6.19, 4.51], [2.09, 2.54, 9.32], [2.93, 9.15, 10.71], [0.97, 0.01, 1.98]], "O": [[4.03, 5.06, 0.3], [1.49, 4.24, 2.43], [0.37, 3.56, 8.36], [9.1, 9.2, 6.21], [7.21, 4.23, 0.88], [7.87, 1.02, 2.72], [8.3, 4.44, 6.93], [3.24, 3.1, 7.87], [9.55, 7.89, 9.6], [3.51, 10.47, 9.01], [8.25, 0.79, 5.27], [2.75, 7.15, 5.01], [5.45, 7.2, 6.15], [3.0, 10.74, 1.11], [3.29, 7.73, 9.19], [0.02, 1.9, 5.6], [8.88, 1.87, 7.53], [5.8, 2.03, 4.85], [1.02, 0.97, 8.6], [3.48, 0.96, 6.16], [4.66, 7.9, 3.41], [5.81, 9.99, 5.57], [5.58, 2.58, 1.9], [6.76, 6.57, 9.78], [9.97, 4.73, 0.59], [3.75, 5.26, 2.95], [0.78, 1.8, 3.01], [0.87, 6.65, 10.75], [7.94, 7.4, 7.65], [6.75, 3.49, 9.07], [0.37, 4.92, 5.25], [3.46, 9.09, 6.82], [6.41, 1.06, 10.73], [1.46, 4.12, 10.62], [3.61, 5.09, 5.77], [10.42, 9.89, 8.13], [3.33, 7.49, 1.04], [8.31, 10.51, 9.21], [5.88, 4.08, 6.52], [8.96, 1.89, 10.45], [1.28, 7.88, 7.45], [10.46, 5.87, 7.64], [0.77, 1.45, 0.35], [1.11, 9.47, 9.97], [1.33, 8.85, 1.66], [0.99, 10.51, 6.14], [8.86, 3.26, 4.86], [6.09, 1.34, 7.47], [5.96, 6.56, 1.28], [2.63, 3.0, 4.75], [8.19, 7.09, 4.86], [5.27, 8.83, 10.81], [7.77, 8.71, 0.55], [6.16, 9.24, 8.0], [5.42, 10.63, 2.4], [4.79, 5.94, 8.31], [10.13, 10.22, 0.8], [9.35, 2.88, 2.18], [2.27, 10.31, 3.66], [10.32, 10.55, 3.53], [6.23, 5.07, 3.62], [9.5, 7.64, 2.23], [1.54, 6.64, 2.9], [3.53, 2.24, 10.64], [7.7, 9.31, 3.92], [8.7, 5.15, 9.43]], "Te": [[9.41, 8.36, 4.01], [8.24, 5.73, 0.35], [6.24, 8.52, 1.7]]}}, "density": {"method": "The volume that VASP's r²SCAN+rVV10 gave after the learned potential's quench.", "known_error": "It was 4% from the measured density (root mean square) in 45 oxide glasses and dense films.", "g_per_cm3": 8.88}, "thermal_conductivity": {"method": "Calculated by the harmonic theory of Allen and Feldman, in r²SCAN+rVV10 without spin, by our plane-wave PAW DFT code. That relaxed the cell's atoms again at its volume, to 0.003 eV/Å, and found its force constants by perturbation theory, at 500 eV and Γ. They were interpolated to 4×4×4 wavevectors, with the long-ranged forces of the Born charges. A mode's diffusivity sums its couplings to the others by the heat flux, and we gave that sum's delta function a Gaussian's standard deviation of 1.1 meV, which is four spacings of the lower half of the modes. The modes have Bose–Einstein statistics, and the structure is frozen at every temperature. Anharmonicity, the long free paths of sound waves, any electrons' heat and a film's interfaces are left out.", "known_error": "It usually reads low, and it failed its check on films. For about 55 bulk oxide glasses at room temperature, it gave a median 0.8 of the measured value, and 0.65 to 1.1 for eight in ten. About a quarter of those were measured as diffusivities, which we multiplied by our own heat capacities. For 19 oxide and nitride films the median was 0.8 too, but that range was 0.5 to 1.6, and it predicted the changes between one laboratory's films no better than assuming none. In–Zn and In–Ga–Zn oxides read 0.45 to 0.75, and no oxide of Hf or Zr could be checked. Other temperatures are nearly unchecked, and the cold values can be much lower still, as Si₃N₄'s was at 100 K.", "cautions": ["Some of these results are doubtful; see the notes after them."], "at_300_k_w_per_m_k": 0.771, "along_x_y_and_z_at_300_k_w_per_m_k": [0.787, 0.704, 0.823], "by_temperature_w_per_m_k": {"100 K": 0.382, "150 K": 0.522, "200 K": 0.632, "250 K": 0.713, "300 K": 0.771, "400 K": 0.845, "500 K": 0.886, "600 K": 0.911}, "notes_on_the_results": {"cautions": ["In this cell, some interpolated modes away from Γ are imaginary, and are left out."]}}, "dielectric_response": {"method": "Perturbation theory in r²SCAN+rVV10 by our DFT code, on a shifted 2×2×2 mesh, with the ions' part from the harmonic modes at Γ. One soft mode can dominate that part in a cell.", "known_error": "These weren't themselves checked against measurements. In 356 oxide cells both constants were a median 2% above those of a method in VASP, whose static constant erred by about 25% against measured oxides. That one was 1.6 to 1.8 times too high for five of nine films with much La or Zr, and only 0.4 to 0.6 of the four highest measured constants, those of Nb₂O₅, SrTa₂O₆, LaLuO₃ and a bismuth borate.", "electronic_dielectric_constant": 4.38, "static_dielectric_constant": 22.2, "mean_born_charges_e": {"Hf": 4.95, "O": -2.45, "Te": 4.48}}, "run_times": ["r²SCAN+rVV10 relaxation, perturbation theory with a field and Allen–Feldman sums in our DFT code (99 atoms): 1,018 s on 16 vCPUs (AMD EPYC)."]}